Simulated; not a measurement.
{"subject": "Segregation of O as an interstitial to the Σ5 (310)[001] symmetric tilt boundary of RhAl (CsCl type)", "series": ["Guests as interstitials at the Σ5 (310)[001] symmetric tilt boundary of RhAl (CsCl type), in which the guest changes", "O as an interstitial at the grain boundaries of RhAl (CsCl type), in which the boundary changes"], "method": "Plane-wave PAW r²SCAN, at a cutoff of 540 eV, with no spin–orbit coupling, zero-point energy or entropy. The periodic cell has 156 sites and one guest for every 0.84 nm² of the boundary, 8.9 Å from its images. Its size is fixed, and its second boundary, whose atoms are held, is 12.7 Å away. The learned potential PET-MAD proposed forms at the boundary from 66 starts. r²SCAN relaxed 7 of those forms, mostly the likeliest to be lowest. The perfect crystal, in a cell of 128 sites, was searched likewise. Throughout, the perfect crystal included, the guest is an added atom. It may prefer another sort of site, which isn't compared here. A guest beside a vacancy wasn't tried, and a large one may lie lower there. Relaxations ran to 0.015 eV/Å, looser than the program's default, on 5 k-points with a Gaussian smearing of 0.25 eV. Each energy is a single point on 27 k-points, at a smearing of 0.15 eV, with a search for lower electronic states, extrapolated to no smearing. In those the program solves a few k-points and interpolates to the rest, which isn't its default, and the search's trials take a coarser mesh. The other cells' meshes are about as dense. The other methods are such single points on r²SCAN's lowest structures, scaled to their own volume of RhAl: PBEsol (510 eV, lengths × 0.9977) and RPBE (510 eV, lengths × 1.0142). Neighbours are an element's atoms up to 1.25 times as far as its nearest. A Bader charge is left out where the program warned that the basins are ill-defined. A segregation energy is a form's energy less that of the guest's lowest form in the perfect crystal, so a negative one means that the boundary binds it. The perfect crystal's lowest form was also relaxed in r²SCAN in a cell of 432 sites. That changes its lowest energy by -0.13 eV in r²SCAN, and the segregation energies count from there. PBEsol and RPBE take r²SCAN's change. Whether the guest would dissolve or precipitate isn't tested.", "known_errors": "In our tests on 6 cases in conducting compounds, twice the area moved the lowest segregation energy by 0.03 eV on average (3% of the mean size, and at most 0.05 eV), and the change in the work of separation by 0.02 eV on average (2% of the mean size, and at most 0.03 eV). Harder searches on other potentials found a form over 0.05 eV lower, in the bulk or at the boundary, in 1 of 20 random cases, and on the faces in 1 of 20. The wider cells were of NiAl, RuAl and TiN, the searches were in those, ZrN and TaN, and neither had a silicide or an antisite. An added guest in a conducting compound has many forms. ", "lab_check": "Too few measurements could be compared to pass or fail our segregation energies in conducting compounds. Against the only one, a loosely measured free energy in NiAl, r²SCAN bound the guest too strongly, by 438% of the measured size.", "clean_boundary": {"method": "r²SCAN", "crystal": "CsCl type", "sigma": 5, "disorientation_deg": 36.87, "energy_J_m2": 1.503, "excess_volume_A": 0.47, "work_of_separation_J_m2": 3.5, "roomiest_hole_radius_A": 2.24, "roomiest_hole_radius_in_the_bulk_A": 1.67, "repeat_in_coincidence_cells": 1, "found_by": "A search of 1,000 trials on interatomic potentials, ranked by the learned PET-MAD, varied the grains' slide, the boundary's number of atoms and its repeat, at the crystal's composition. r²SCAN relaxed the lowest candidates, and this is the lowest of those that ended soundly, or the simplest that ties with it."}, "in_the_perfect_crystal": [{"form": "interstitial", "r²SCAN": {"nearest_site_of_the_clean_cell_A": 1.49, "guest_to_neighbours_A": {"Al": [1.72, 1.72], "Rh": [2.31, 2.32, 2.32, 2.32]}, "guest_Voronoi_volume_A3": 9.2, "largest_move_of_the_host_A": 0.23, "guest_Bader_charge_e": -1.58}}], "at_the_boundary": [{"form": "interstitial, 0.2 Å from the plane", "such_places_per_nm2": 3.56, "r²SCAN": {"nearest_site_of_the_clean_cell_A": 1.61, "guest_to_neighbours_A": {"Al": [1.79, 1.8, 1.86]}, "guest_Voronoi_volume_A3": 11.3, "largest_move_of_the_host_A": 0.21, "guest_Bader_charge_e": -1.74, "segregation_energy_eV": -2.87}}, {"form": "interstitial, on the plane", "such_places_per_nm2": 3.56, "r²SCAN": {"nearest_site_of_the_clean_cell_A": 1.68, "guest_to_neighbours_A": {"Al": [1.94, 1.95, 1.95, 1.95], "Rh": [2.27]}, "guest_Voronoi_volume_A3": 9.7, "largest_move_of_the_host_A": 0.59, "guest_Bader_charge_e": -1.81, "segregation_energy_eV": -2.24}}, {"form": "interstitial, on the plane", "such_places_per_nm2": 3.56, "r²SCAN": {"nearest_site_of_the_clean_cell_A": 1.72, "guest_to_neighbours_A": {"Al": [1.83, 1.83], "Rh": [2.23, 2.23]}, "guest_Voronoi_volume_A3": 10.6, "largest_move_of_the_host_A": 0.15, "guest_Bader_charge_e": -1.56, "segregation_energy_eV": -1.78}}, {"form": "interstitial, 1.2 Å from the plane", "such_places_per_nm2": 7.13, "r²SCAN": {"nearest_site_of_the_clean_cell_A": 1.66, "guest_to_neighbours_A": {"Al": [1.79, 1.79], "Rh": [2.07, 2.08]}, "guest_Voronoi_volume_A3": 11.0, "largest_move_of_the_host_A": 0.44, "segregation_energy_eV": -1.68}}], "lowest_form": {"segregation_energy_eV": {"r²SCAN": -2.87, "PBEsol": -2.74, "RPBE": -2.56}, "agreement": "The methods agree on the sign. In r²SCAN, PBEsol and RPBE the boundary binds the guest. They span 0.31 eV, or 11% of the largest."}, "cohesion": {"method": "The cell is parted at a weak cut, though not the weakest, by 13 Å of vacuum, with a dipole correction, and relaxed. The change in the work of separation is the guest's energy on the faces less that in its lowest form at the boundary (Rice and Wang's measure), so a positive one strengthens it and a negative one embrittles it. This is ideal brittle parting, with no plasticity, and it matters only as far as the guest gathers there. r²SCAN relaxed 4 of the potential's forms on the faces.", "lab_check": "Too few measurements could be compared to pass or fail our changes to cohesion in conducting compounds. r²SCAN had the right sign for 0 of 2 guests that mechanical tests find to strengthen NiAl's boundaries, or for 2 of 2 with the guest left where the cut finds it. No other compound was checked.", "with_the_guest_in_its_lowest_form_on_or_just_under_either_face": {"form": "added, 1.1 Å beyond the outermost plane of a face that ends in Al", "r²SCAN": {"guest_to_neighbours_A": {"Al": [1.76, 1.76]}, "largest_move_of_the_host_A": 0.11, "guest_Bader_charge_e": -1.61, "change_in_work_function_eV": 0.27, "segregation_energy_eV": -3.78}, "change_in_work_of_separation_eV_per_guest": {"r²SCAN": -0.91, "PBEsol": -0.95, "RPBE": -1.09}, "at_this_coverage": {"r²SCAN": {"J_m2": -0.17, "percent_of_the_clean_work": -4.9}}, "agreement": "The methods agree on the sign. In r²SCAN, PBEsol and RPBE it lowers the work of this parting, which may not be the easiest. They span 0.18 eV, or 17% of the largest."}, "with_the_guest_left_where_that_cut_finds_it": {"form": "added, 0.6 Å beneath the outermost plane of a face that ends in Rh, though open to the vacuum", "r²SCAN": {"guest_to_neighbours_A": {"Al": [1.74, 1.74]}, "largest_move_of_the_host_A": 0.58, "guest_Bader_charge_e": -1.65, "change_in_work_function_eV": 0.17, "segregation_energy_eV": -3.31}, "change_in_work_of_separation_eV_per_guest": {"r²SCAN": -0.44, "PBEsol": -0.47, "RPBE": -0.64}, "at_this_coverage": {"r²SCAN": {"J_m2": -0.08, "percent_of_the_clean_work": -2.4}}, "agreement": "The methods agree on the sign. In r²SCAN, PBEsol and RPBE it lowers the work of this parting, which isn't the easiest. They span 0.20 eV, or 31% of the largest."}}, "structure": {"about": "The lowest form at the boundary, relaxed in r²SCAN, in Å, from the guest outwards. The boundary is normal to z.", "cell": [[8.936, 0.0, 0.0], [0.0, 9.419, 0.0], [0.0, 0.0, 25.427]], "atoms": "O 0.00 0.00 0.00; Al 0.00 1.38 -1.13; Al 0.00 -1.77 0.30; Al 0.00 1.18 1.44; Rh -1.57 -0.62 -1.99; Rh 1.57 -0.62 -1.99; Rh -1.55 -0.69 2.37; Rh 1.56 -0.69 2.37; Rh -1.51 3.03 0.20; Rh 1.51 3.03 0.20; Al -3.02 -1.59 0.21; Al 3.02 -1.59 0.21; Al -3.00 1.29 -1.12; Al 3.00 1.29 -1.12; Al -2.98 1.22 1.49; Al 2.99 1.22 1.48; Al 0.00 0.29 -3.78; Al 0.00 -2.50 -2.87; Rh -1.50 -3.37 -1.10; Rh 1.50 -3.37 -1.10; Rh -1.49 2.25 -2.87; Rh 1.49 2.25 -2.87; Rh -1.50 -3.44 1.50; Rh 1.51 -3.44 1.50; Al 0.00 -2.56 3.26; Al 0.00 0.24 4.16; Rh -1.48 2.18 3.23; Rh 1.48 2.18 3.23; Al 0.00 4.14 -1.74; Al 0.00 4.06 2.13; Al -3.00 0.28 -3.80; Al 3.00 0.28 -3.80; Al -3.00 -2.51 -2.88; Al 3.00 -2.51 -2.88; Rh -4.47 -0.61 -1.88; Rh -4.46 -0.67 2.30; Al -2.99 -2.58 3.28; Al 3.00 -2.58 3.28; Al -2.99 0.24 4.19; Al 2.99 0.24 4.19; Rh -1.48 -1.59 -4.78; Rh 1.49 -1.59 -4.78; Al -2.98 4.11 -1.74; Al 2.98 4.11 -1.74; Rh -4.47 2.99 0.21; Al -2.98 4.05 2.16; Al 2.98 4.05 2.16; Rh -1.48 -1.64 5.18; Rh 1.49 -1.64 5.18; Al 0.00 3.14 -4.76; Rh -4.47 -3.41 -1.10; Rh -4.47 2.25 -2.88; Rh -4.46 -3.46 1.49; Rh -4.46 2.19 3.25; Rh -1.49 1.23 -5.67; Rh 1.49 1.23 -5.67; Al 0.00 3.09 5.14; Rh -1.49 -4.42 -3.83; Rh 1.49 -4.42 -3.83; Rh -1.48 -4.48 4.22; Rh 1.49 -4.48 4.22; Rh -1.48 1.19 6.06; Rh 1.49 1.19 6.06; Al -2.98 3.14 -4.77; Al 2.98 3.14 -4.77; Al 0.00 -3.49 -5.68; Al 0.00 -0.66 -6.65; Al -2.97 3.09 5.14; Al 2.97 3.09 5.14; Rh -4.47 -1.59 -4.79; Rh -4.46 -1.64 5.17; Al 0.00 -3.54 6.08; Al 0.00 -0.69 7.04; Al -2.98 -3.50 -5.69; Al 2.98 -3.50 -5.69; Al -2.98 -0.66 -6.65; Al 2.98 -0.66 -6.65; Rh -4.47 1.23 -5.68; Rh -4.47 -4.43 -3.84; Rh -4.46 -4.48 4.23; Rh -4.46 1.20 6.06; Al -2.97 -3.54 6.08; Al 2.98 -3.54 6.08; Al -2.98 -0.69 7.04; Al 2.98 -0.69 7.04; Al 0.00 2.13 -7.57; Rh -1.49 4.04 -6.67; Rh 1.49 4.04 -6.67; Rh -1.49 -2.56 -7.57; Rh 1.49 -2.56 -7.57; Al 0.00 2.10 7.96; Rh -1.49 4.00 7.05; Rh 1.49 4.00 7.05; Al -2.98 2.13 -7.58; Al 2.98 2.13 -7.58; Rh -1.49 -2.59 7.97; Rh 1.49 -2.59 7.97; Rh -1.49 0.27 -8.50; Rh 1.49 0.27 -8.50; Al -2.97 2.10 7.96; Al 2.98 2.10 7.96; Rh -4.47 4.04 -6.67; Rh -1.49 0.25 8.89; Rh 1.49 0.25 8.89; Rh -4.47 -2.57 -7.58; Rh -4.47 4.00 7.05; Rh -4.47 -2.59 7.96; Al 0.00 -1.64 -9.47; Rh -4.47 0.27 -8.50; Al 0.00 -4.44 -8.56; Rh -4.47 0.25 8.89; Al 0.00 -1.65 9.86; Al 0.00 -4.46 8.94; Rh -1.49 3.02 -9.46; Rh 1.49 3.02 -9.47; Al -2.98 -1.64 -9.47; Al 2.98 -1.64 -9.47; Al -2.98 -4.44 -8.56; Al 2.98 -4.44 -8.56; Rh -1.49 3.01 9.85; Rh 1.49 3.01 9.85; Al -2.98 -1.65 9.86; Al -2.98 -4.46 8.94; Al 2.98 -1.65 9.86; Al 2.98 -4.46 8.94; Al 0.00 1.15 -10.58; Rh -4.47 3.02 -9.46; Al 0.00 1.15 10.97; Al -2.98 1.15 -10.58; Al 2.98 1.15 -10.58; Rh -1.49 -3.55 -10.45; Rh 1.49 -3.55 -10.45; Rh -4.47 3.00 9.85; Rh -1.49 -0.77 -11.23; Rh 1.49 -0.77 -11.23; Al -2.98 1.15 10.97; Al 2.98 1.15 10.97; Rh -1.49 -3.55 10.83; Rh 1.49 -3.55 10.83; Rh -1.49 -0.77 11.61; Rh 1.49 -0.77 11.61; Al 0.00 3.98 -11.22; Rh -4.47 -3.55 -10.45; Rh -4.47 -0.77 -11.23; Rh -4.47 -3.55 10.83; Al 0.00 3.98 11.60; Al -2.98 3.98 -11.22; Al 2.98 3.98 -11.22; Rh -4.47 -0.77 11.61; Al -2.98 3.98 11.60; Al 2.98 3.98 11.60; Al 0.00 -2.59 -12.52; Rh -1.49 2.27 -12.52; Rh 1.49 2.27 -12.52; Al -2.98 -2.59 -12.52; Al 2.98 -2.59 -12.52; Rh -4.47 2.27 -12.52"}, "run_times": ["relaxations with the learned potential PET-MAD, which propose the guest's sites, 3 runs (128 to 156 atoms): 150 to 223 s each on 16 vCPUs (AMD EPYC, Intel Xeon).", "r²SCAN relaxation, 13 runs (128 to 157 atoms): 124 to 879 s each on 8 vCPUs (AMD EPYC, Intel Xeon).", "r²SCAN single point, with a search for lower electronic states, in the DFT code, 9 runs (128 to 157 atoms): 35 to 86 s each on one H200.", "r²SCAN single point, with a search for lower electronic states, in the DFT code, 2 runs (129 to 156 atoms): 347 to 894 s each on 16 vCPUs (AMD EPYC, Intel Xeon).", "PBEsol stresses of the perfect crystal, for its lattice, in the DFT code (2 atoms): 10 s on 16 vCPUs (AMD EPYC).", "PBEsol single point, with a search for lower electronic states, in the DFT code, 7 runs (128 to 157 atoms): 21 to 57 s each on one H200.", "RPBE stresses of the perfect crystal, for its lattice, in the DFT code (2 atoms): 8 s on 16 vCPUs (AMD EPYC).", "RPBE single point, with a search for lower electronic states, in the DFT code, 7 runs (128 to 157 atoms): 24 to 50 s each on one H200.", "r²SCAN relaxation, 7 runs (156 to 157 atoms): 18 to 22 s each on one H200.", "r²SCAN single point, with a search for lower electronic states, in the DFT code, 3 runs (129 to 433 atoms): 37 to 172 s each on one H100.", "r²SCAN relaxation (433 atoms): 24 s on one H100."]}